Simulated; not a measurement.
{"formula": "TiZn7", "space_group": "R-3m", "property": "electric field gradients and quadrupole couplings", "method": {"name": "r²SCAN", "program": "dft", "known_error": "In our tests on 74 crystals, 83 quadrupole couplings of various elements lay typically 10% from the measured ones, and within 25% four times in five, though small ones can be far off."}, "notes": ["The gradients are for atoms at rest. Vzz is the tensor's principal value of largest size. A coupling is the size of eQVzz/h, for the isotope's tabulated quadrupole moment Q (Stone, IAEA, INDC(NDS)-0833, 2021). A site's number counts its element's sites in the structure's order."], "caution": "Some of these results are doubtful; see the notes after them.", "values": {"sites": {"Ti": {"Vzz_1e21_V_per_m2": -1.85, "asymmetry": 0.0, "isotope": "49Ti", "quadrupole_coupling_size_MHz": 11.0, "highest_NQR_line_MHz": 2.37}, "Zn1": {"Vzz_1e21_V_per_m2": 2.65, "asymmetry": 0.0, "Vzz_axis": "along c (towards a neighbouring Zn)", "isotope": "67Zn", "quadrupole_coupling_size_MHz": 7.82, "highest_NQR_line_MHz": 2.35}, "Zn2": {"Vzz_1e21_V_per_m2": -1.45, "asymmetry": 0.0, "Vzz_axis": "along c (towards a neighbouring Ti)", "isotope": "67Zn", "quadrupole_coupling_size_MHz": 4.29, "highest_NQR_line_MHz": 1.29}, "Zn3": {"Vzz_1e21_V_per_m2": 4.46, "asymmetry": 0.0, "Vzz_axis": "along c", "isotope": "67Zn", "quadrupole_coupling_size_MHz": 13.2, "highest_NQR_line_MHz": 3.95}, "Zn4": {"Vzz_1e21_V_per_m2": 4.7, "asymmetry": 0.0, "Vzz_axis": "along c (towards a neighbouring Zn)", "isotope": "67Zn", "quadrupole_coupling_size_MHz": 13.9, "highest_NQR_line_MHz": 4.16}}}, "structure": {"cell": {"a": 4.218, "c": 22.605}, "sites": [["Ti", "3a", 0, 0, 0], ["Zn", "3b", 0, 0, 0.5], ["Zn", "6c", 0, 0, 0.1241], ["Zn", "6c", 0, 0, 0.26], ["Zn", "6c", 0, 0, 0.384]], "relaxed_in": "r²SCAN", "starting_structure": "a calculated one from the Alexandria database"}, "ground_state": {"method": "r²SCAN", "program": "dft", "energy_above_hull_meV_per_atom": 71, "magnetic_order": "none"}, "notes_on_the_results": {"notes": ["At Ti, a coarser mesh of k-points may change the gradient by up to a quarter, or by 0.04 × 10²¹ V/m² where it is small."]}, "run_times": {"this_property": ["r²SCAN single point with electric field gradients (8 atoms, 4,000 k-points): 14 s on 16 vCPUs (AMD EPYC).", "r²SCAN single point with electric field gradients (8 atoms, 1,728 k-points): 15 s on 4 vCPUs (AMD EPYC).", "Together these used 4.7 vCPU-minutes."]}}